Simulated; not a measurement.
{"formula": "BiMg2AlO6", "space_group": "R3", "property": "Raman spectrum", "method": {"name": "harmonic modes at Γ, from force constants, Born charges and Raman tensors by perturbation theory in r²SCAN, with Placzek's formula for a powder's areas at 532 nm and 300 K, off resonance", "program": "The DFT code, with our own scripts for the modes, their symmetries and their areas", "known_error": "In our tests on 40 insulators, half of 110 measured Raman lines were met within 1.4%, and nine in ten within 7%; the line of largest area was the one that is measured strongest in 8 of 10 crystals (whose spectra we took from memory), and no efficiency was set against a measured one."}, "notes": ["Strongest means of largest area. Widths aren't calculated, and a narrow line may stand taller.", "Only a few kinds of bond are examined in naming a mode's motion, so it may also stretch others.", "The vibrations are calculated without spin–orbit coupling, which can shift them with such heavy atoms.", "Stability away from Γ wasn't calculated.", "The remaining notes are on the crystal's structure and ground state.", "The gap in r²SCAN is typically 20 to 30% too narrow, by our tests."], "caution": "Some of these results are doubtful; see the notes after them.", "structure": {"cell": {"a": 5.16, "c": 13.778}, "sites": [["Bi", "3a", 0, 0, 0], ["Mg", "3a", 0, 0, 0.2084], ["Mg", "3a", 0, 0, 0.7125], ["Al", "3a", 0, 0, 0.5014], ["O", "9b", 0.0078, 0.641, 0.7715], ["O", "9b", 0.0443, 0.3807, 0.2651]], "relaxed_in": "r²SCAN", "starting_structure": "a calculated one from the Alexandria database"}, "values": {"lines_allowed_by_symmetry": 18, "strongest_line_cm-1": 660, "strongest_line_percent_of_area": 63, "strongest_line_efficiency_1e-9_per_cm_per_sr": 1800, "total_efficiency_1e-9_per_cm_per_sr": 2900, "lines": [{"frequency_cm-1": 200, "symmetry": "A", "area_percent_of_strongest": 12, "kinetic_energy_and_motion": "Mg 37%, Bi 32%, O 25%"}, {"frequency_cm-1": 237, "symmetry": "E", "area_percent_of_strongest": "<1", "kinetic_energy_and_motion": "Bi 37%, O 28%, Mg 25%"}, {"frequency_cm-1": 295, "symmetry": "E", "area_percent_of_strongest": 3, "kinetic_energy_and_motion": "O 95%"}, {"frequency_cm-1": 306, "symmetry": "A", "area_percent_of_strongest": 4, "kinetic_energy_and_motion": "O 60%, Mg 31%; stretches Mg–O"}, {"frequency_cm-1": 312, "symmetry": "E", "area_percent_of_strongest": 3, "kinetic_energy_and_motion": "O 66%, Mg 31%; stretches Mg–O"}, {"frequency_cm-1": 320, "symmetry": "A", "area_percent_of_strongest": 1, "kinetic_energy_and_motion": "Mg 69%, Al 22%"}, {"frequency_cm-1": 349, "symmetry": "E", "area_percent_of_strongest": 2, "kinetic_energy_and_motion": "Mg 62%, O 23%"}, {"frequency_cm-1": 395, "symmetry": "E", "area_percent_of_strongest": 3, "kinetic_energy_and_motion": "Al 46%, O 39%; stretches Al–O"}, {"frequency_cm-1": 417, "symmetry": "A", "area_percent_of_strongest": 2, "kinetic_energy_and_motion": "Al 52%, Mg 30%; stretches Al–O"}, {"frequency_cm-1": 427, "symmetry": "A", "area_percent_of_strongest": 4, "kinetic_energy_and_motion": "O 88%"}, {"frequency_cm-1": 441, "symmetry": "E", "area_percent_of_strongest": 3, "kinetic_energy_and_motion": "O 58%, Mg 38%; stretches Mg–O"}, {"frequency_cm-1": 460, "symmetry": "A", "area_percent_of_strongest": 5, "kinetic_energy_and_motion": "O 90%; stretches Mg–O"}, {"frequency_cm-1": 484, "symmetry": "E", "area_percent_of_strongest": 2, "kinetic_energy_and_motion": "O 74%; stretches Mg–O"}, {"frequency_cm-1": 533, "symmetry": "A", "area_percent_of_strongest": 4, "kinetic_energy_and_motion": "O 97%; stretches Mg–O"}, {"frequency_cm-1": 534, "symmetry": "E", "area_percent_of_strongest": 2, "kinetic_energy_and_motion": "O 94%"}, {"frequency_cm-1": 561, "symmetry": "A", "area_percent_of_strongest": 4, "kinetic_energy_and_motion": "O 97%; stretches Al–O"}, {"frequency_cm-1": 636, "symmetry": "E", "area_percent_of_strongest": 4, "kinetic_energy_and_motion": "O 97%"}, {"frequency_cm-1": 660, "symmetry": "A", "area_percent_of_strongest": 100, "kinetic_energy_and_motion": "O 99%"}], "optical_modes_by_where_symmetry_allows_them": {"Raman and infrared": "9A + 9E"}, "mean_electronic_permittivity": 4.24}, "ground_state": {"method": "r²SCAN", "program": "dft", "energy_above_hull_meV_per_atom": 50, "magnetic_order": "none"}, "notes_on_the_results": {"notes": ["In the vibration at 660 cm⁻¹, with the largest move of an atom taken as 0.1 Å, the first-order changes of length include +0.08 to +0.09 Å for Al–O (1.89 to 2.00 Å long), −0.04 to +0.03 Å for Mg–O (2.02 to 2.16 Å long, and changing most at 2.04) and −0.10 to −0.07 Å for Bi–O (2.07 to 2.17 Å long, and changing most at 2.07).", "For the three strongest lines, the sites with at least 15% of the kinetic energy are: O2 (58%) and O1 (42%) in the A line at 660 cm⁻¹; Mg2 (36%), Bi (32%) and O2 (15%) in the A line at 200 cm⁻¹; O1 (51%) and O2 (39%) in the A line at 460 cm⁻¹. An element's sites are numbered in the structure's order.", "With a least direct gap of only 2.21 eV in r²SCAN, the Raman strengths are rough, and in our test a gap of 1.2 eV gave ZnO the wrong strongest line. They grow fast as a gap narrows, so any error in the gap shows in them, and a laser of 2.33 eV that is near the real gap, or above it, gives other strengths, by resonance.", "Polar modes are given at their transverse frequencies, with only the Raman area that is scattered within about 15 cm⁻¹ of those. Their longitudinal and oblique waves scatter at other frequencies, up to 704 cm⁻¹, and are left out of the lines, the total and the shares."]}, "run_times": {"this_property": ["r²SCAN DFPT Γ-point phonons, permittivity and Born charges with their ground state (10 atoms, 162 k-points, further k-points of its own for the field's response): 25 s on 16 vCPUs (Intel Xeon).", "r²SCAN DFPT Raman tensors and χ⁽²⁾ with their ground state (10 atoms, 5×5×5 k-mesh, 6×6×6 k-mesh for the density and further k-points of its own for the field's response): 71 s on 16 vCPUs (Intel Xeon).", "Together these used 26 vCPU-minutes."]}}